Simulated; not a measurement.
{"formula": "Ca3La3(BO3)5", "space_group": "P6_3mc", "property": "effective masses", "method": {"name": "r²SCAN without spin–orbit coupling or phonons, as the bare bands' conductivity masses, averaged over each edge's carriers at 300 K", "program": "The DFT code and BoltzTraP2 26.3.1"}, "notes": ["A carrier's mass is the harmonic mean over directions.", "The distance to the next band is the least at one k-point, among the states within 0.1 eV of the edge.", "A density-of-states mass gives the effective density of states at 300 K, and can lie under the conductivity mass where a band isn't parabolic.", "Values are capped at 50 mₑ. A heavier mass is only rough, and the interpolation's noise can make it far too light.", "The remaining notes are on the crystal's structure and ground state.", "The gap in r²SCAN is typically 20 to 30% too narrow, by our tests."], "caution": "Some of these results are doubtful; see the notes after them.", "structure": {"cell": {"a": 10.52, "c": 6.393}, "sites": [["Ca", "6c", 0.473, 0.527, 0], ["La", "6c", 0.1563, 0.8437, 0.3202], ["B", "2a", 0, 0, 0.4852], ["B", "2b", "1/3", "2/3", 0.3355], ["B", "6c", 0.1989, 0.8011, 0.7863], ["O", "6c", 0.0754, 0.9246, 0.9786], ["O", "6c", 0.2265, 0.7735, 0.9839], ["O", "6c", 0.4096, 0.5904, 0.3351], ["O", "12d", 0.0724, 0.3738, 0.685]], "relaxed_in": "r²SCAN", "starting_structure": "a measured one from the Crystallography Open Database"}, "values": {"electron_mass_mₑ": "over 50", "electron_masses_by_direction_mₑ": {"in the ab plane": "over 50", "along c": 46}, "electron_density_of_states_mass_mₑ": 37, "effective_density_of_conduction_states_at_300_K_per_cm3": 5.5e+21, "conduction_bottom_at": "L", "distance_to_the_next_conduction_band_eV": 0.0, "hole_mass_mₑ": 1.9, "hole_masses_by_direction_mₑ": {"in the ab plane": 1.6, "along c": 2.5}, "hole_density_of_states_mass_mₑ": 1.7, "effective_density_of_valence_states_at_300_K_per_cm3": 5.6e+19, "valence_top_at": "Γ", "distance_to_the_next_valence_band_eV": 0.1}, "ground_state": {"method": "r²SCAN", "program": "dft", "energy_above_hull_meV_per_atom": 0, "magnetic_order": "none"}, "notes_on_the_results": {"notes": ["Electrons, whose edge lies at L: 220 mₑ in the ab plane and 45.6 along c, with a harmonic mean of 97. Their density-of-states mass, with all bands and valleys, is 36.6 mₑ. Two bands meet at the edge.", "HSE06 puts the conduction bottom at Γ, so the electrons' masses may differ from these.", "With spin–orbit coupling the conduction bottom is at H, so the electrons' masses may differ from these.", "A check of the slopes at some points suggests that the interpolation makes the electrons about 9% too light."], "on_the_method": {"known_error": "We have no test on bands as narrow as its electrons', whose masses depend strongly on the functional, and whose real carriers often hop as small polarons, while in our tests the holes' masses of nine semiconductors were 13% off HSE06's."}}, "run_times": {"this_property": ["r²SCAN single point with band energies, 4 runs (52 atoms, 36 k-points): from 29 s (bands at 16 k-points) to 4.4 min (bands at 320 k-points) on 16 vCPUs (AMD EPYC), summing to 10 min.", "BoltzTraP2, band interpolation and Boltzmann transport (52 atoms, 46 bands, 53 irreducible k-points): 7 s on 4 vCPUs (Intel Xeon).", "Together these used 2.8 vCPU-hours."]}}